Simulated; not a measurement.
{"formula": "Pd9Zn2Sb", "space_group": "P4/mmm", "property": "Mössbauer parameters", "of": {"nucleus": "121Sb"}, "method": {"name": "r²SCAN", "program": "dft", "known_error": "In our tests its isomer shifts missed 16 measured ones by 0.5 mm/s on average, and its quadrupole couplings missed 83 measured ones of various elements, three of them Sb's, by 10% in the median."}, "notes": ["The parameters are for atoms at rest. Velocities are for the γ ray of 37.13 keV. The coupling is eQVzz, for the ground level's tabulated quadrupole moment Q of −543 mb (Stone, IAEA, INDC(NDS)-0833, 2021).", "The isomer shift is against InSb, from the density at the nucleus by a straight line that is fitted to the measured shifts of 16 sites. In our tests that line put InSb itself at +0.47 mm/s, and not at zero. How well it ranks similar crystals hasn't been tested.", "Spin–orbit coupling is left out, which can move the gradients at and beside Sb. In our tests it moved some heavy elements' by next to nothing, and Bi's in Bi₂Se₃ by over half."], "caution": "Some of these results are doubtful; see the notes after them.", "structure": {"cell": {"a": 3.944, "c": 11.65}, "sites": [["Pd", "1a", 0, 0, 0], ["Pd", "2e", 0, 0.5, 0.5], ["Pd", "2g", 0, 0, 0.337], ["Pd", "4i", 0, 0.5, 0.1742], ["Zn", "2h", 0.5, 0.5, 0.3404], ["Sb", "1c", 0.5, 0.5, 0]], "relaxed_in": "r²SCAN", "starting_structure": "a calculated one from the Alexandria database"}, "values": {"sites": {"Sb": {"isomer_shift_mm_per_s": 0.28, "quadrupole_coupling_mm_per_s": -0.53, "Vzz_1e21_V_per_m2": 1.21, "asymmetry": 0, "Vzz_axis": "along c"}}}, "ground_state": {"method": "r²SCAN", "program": "dft", "energy_above_hull_meV_per_atom": 55, "magnetic_order": "none"}, "notes_on_the_results": {"notes": ["At Sb, a coarser mesh of k-points changes the quadrupole coupling by 0.04 mm/s.", "By Löwdin's projections, Sb's valence shell holds 1.64 s and 3.11 p electrons, of which the p orbital along the axis of Vzz holds 1.04 electrons, and the two across it 1.03 each on average. These counts move charge from anions to cations, so they compare only between sites with like neighbours, and to about 0.03 electron. In our tests an imbalance of under 0.2 electron followed the gradient poorly. In a few test crystals an s electron was worth about −19 mm/s of shift, and a p electron +1."]}, "run_times": {"this_property": ["r²SCAN single point with electric field gradients (12 atoms, 1,014 k-points): 13 s on 16 vCPUs (AMD EPYC).", "r²SCAN single point with electric field gradients (12 atoms, 486 k-points): 41 s on 4 vCPUs (Intel Xeon).", "r²SCAN single point (12 atoms, 486 k-points): 56 s on 4 vCPUs (Intel Xeon).", "Together these used 9.9 vCPU-minutes."]}}